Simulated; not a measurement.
{"formula": "K2UAs2Se6", "space_group": "P-1", "property": "electric field gradients and quadrupole couplings", "method": {"name": "r²SCAN+rVV10", "program": "dft", "known_error": "In our tests on 74 crystals, none a known magnet or with a U, 83 quadrupole couplings lay typically 10% from the measured ones, but small ones can be far off, and in four salts with nearly degenerate d orbitals Fe's Mössbauer splittings were mostly 1.6 to 3 times too large."}, "notes": ["The gradients are for atoms at rest. Vzz is the tensor's principal value of largest size. A coupling is the size of eQVzz/h, for the isotope's tabulated quadrupole moment Q (Stone, IAEA, INDC(NDS)-0833, 2021). A site's number counts its element's sites in the structure's order.", "Spin–orbit coupling is left out, which can move the gradients at and beside U. In our tests it moved some heavy elements' by next to nothing, and Bi's in Bi₂Se₃ by over half.", "The gradients are those of the magnetic state, whose order, uneven filling of the orbitals or slight distortion can give a site a gradient or an asymmetry that the structure's symmetry forbids. Where it makes a site's atoms differ, the largest is given. An NQR line leaves out the hyperfine field of that order, which would split it.", "The remaining notes are on the crystal's structure and ground state.", "A partly filled 5f shell has several states in r²SCAN, and a calculation can end in one that is up to 0.1 eV per atom above the lowest, with another gap and another ranking of the magnetic orders. An order of the 5f electrons can distort a crystal far more here than it really does: in our tests it strained a cubic one by 3.5%.", "The ground state's moments on uranium are the spins alone, without the orbital moments that spin–orbit coupling brings. The real moments on uranium, and their order, may be quite different, or they may vanish.", "r²SCAN puts the filled 5f levels of uranium too high and the empty ones too low, so the real gap may be much wider than r²SCAN's.", "With spin–orbit coupling a gap in r²SCAN+rVV10 is usually too narrow, so it needn't be nearer the real one than the gap without.", "r²SCAN+rVV10 can choose the wrong magnetic order, or give one to a crystal that really has none."], "caution": "The crystal's structure or ground state is in some doubt; see the notes after the results.", "values": {"sites": {"K": {"Vzz_1e21_V_per_m2": -1.54, "asymmetry": 0.68, "isotope": "39K", "quadrupole_coupling_size_MHz": 2.24, "highest_NQR_line_MHz": 1.2}, "U": {"Vzz_1e21_V_per_m2": null}, "As": {"Vzz_1e21_V_per_m2": -10.3, "asymmetry": 0.26, "Vzz_axis": "at 51° to its shortest bond (to Se)", "isotope": "75As", "quadrupole_coupling_size_MHz": 77.2, "highest_NQR_line_MHz": 39.0}, "Se1": {"Vzz_1e21_V_per_m2": 31.4, "asymmetry": 0.22}, "Se2": {"Vzz_1e21_V_per_m2": 28.3, "asymmetry": 0.17}, "Se3": {"Vzz_1e21_V_per_m2": 28.5, "asymmetry": 0.26}}}, "structure": {"cell": {"a": 7.029, "b": 7.073, "c": 8.138, "alpha": 79.92, "beta": 71.84, "gamma": 60.95}, "sites": [["K", "2i", 0.1968, 0.6616, 0.4958], ["U", "1a", 0, 0, 0], ["As", "2i", 0.3116, 0.3375, 0.0558], ["Se", "2i", 0.0305, 0.3599, 0.7905], ["Se", "2i", 0.2389, 0.0339, 0.2064], ["Se", "2i", 0.4162, 0.7005, 0.793]], "relaxed_in": "r²SCAN+rVV10", "starting_structure": "a calculated one from the Alexandria database"}, "ground_state": {"method": "r²SCAN+rVV10", "program": "dft", "energy_above_hull_meV_per_atom": 51, "magnetic_order": "antiferromagnetic"}, "notes_on_the_results": {"notes": ["In 10²¹ V/m², Vzz comes out as +7.39 (asymmetry 0.72) at U. That isn't given as a value, since the f shell may be partly filled, and this calculation can't be relied on for which of its orbitals are filled.", "By Löwdin's projections, As's p orbital along the axis of Vzz holds 1.02 electrons, and the two across it 0.84 each on average. These counts move charge from anions to cations, so they compare only between sites with like neighbours, and to about 0.03 electron. In our tests an imbalance of under 0.2 electron followed the gradient poorly.", "The remaining notes are on the crystal's structure and ground state.", "The crystal's relaxation began in space group C2/m with 11 atoms in the primitive cell, and didn't keep that symmetry.", "The pattern of the opposed spins is in doubt, since the order that was lowest in rougher runs seems to lack a change of structure by which the ground state gained.", "The ground state's band edges weren't searched for again with spin–orbit coupling, so its gap with that may be too wide."]}, "run_times": {"this_property": ["r²SCAN+rVV10 single point with electric field gradients (22 atoms, 72 k-points, spin-polarised): 7.5 min on 16 vCPUs (Intel Xeon).", "r²SCAN+rVV10 single point (22 atoms, 72 k-points, spin-polarised): 7.6 min on 16 vCPUs (Intel Xeon).", "Together these used 4.0 vCPU-hours."]}}